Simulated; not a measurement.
{"formula": "ZnRuO4", "space_group": "P2/c", "property": "magnetic ground state among collinear orders", "method": {"name": "r²SCAN", "program": "dft", "known_error": "On insulators without a U in our tests, it told rightly whether a magnet has a net moment or is an antiferromagnet in 124 of 135, missed measured ordered moments by 0.4 μB on average, and gave an order to 9 of 22 that really have none. Its competing phases and elements may have used one too. Put on one zero, their energies agreed within 0.13 meV per atom in nine of ten, but about one magnetic run in fifty ended in another state."}, "notes": ["The moments are spins alone, and a site's is that within a sphere whose radius is about 0.4 of its atom's shortest bond. That holds only a third to three quarters of a 4d or 5d ion's spin.", "A label such as O1 counts that element's sites, in the structure's order."], "caution": "Some of these results are doubtful; see the notes after them.", "structure": {"cell": {"a": 4.575, "b": 5.546, "c": 5.027, "beta": 92.31}, "sites": [["Zn", "2e", 0, 0.1709, 0.25], ["Ru", "2f", 0.5, 0.6625, 0.25], ["O", "4g", 0.2374, 0.1314, 0.6033], ["O", "4g", 0.2838, 0.3869, 0.0706]], "relaxed_in": "r²SCAN", "starting_structure": "a calculated one from the Open Quantum Materials Database"}, "values": {"magnetic_order": "antiferromagnetic", "kind_of_order_is_decided_in_this_method": true, "net_moment_μB_per_formula_unit": 0.0, "site_moments_μB": {"Ru": [0.8, -0.8], "O1": [0.13, -0.13], "O2": [0.07, -0.07]}, "list_of_orders": [{"order": "the ground state's order (spins opposed in half of the Ru–Ru pairs at 3.09 Å, half at 4.51 Å, none at 4.56 Å, half at 5.58 Å and none at 5.60 Å)", "energy_meV_per_magnetic_atom": -29}, {"order": "spins opposed in half of the Ru–Ru pairs at 3.09 Å, half at 4.51 Å, none at 4.56 Å, half at 5.58 Å and all at 5.60 Å", "energy_meV_per_magnetic_atom": -24}, {"order": "spins opposed in half of the Ru–Ru pairs at 3.09 Å, half at 4.51 Å, all at 4.56 Å, half at 5.58 Å and none at 5.60 Å", "energy_meV_per_magnetic_atom": -21}, {"order": "spins opposed in half of the Ru–Ru pairs at 3.09 Å, half at 4.51 Å, all at 4.56 Å, half at 5.58 Å and all at 5.60 Å", "energy_meV_per_magnetic_atom": -13.5}, {"order": "parallel spins", "energy_meV_per_magnetic_atom": 0}, {"order": "spins opposed in all of the Ru–Ru pairs at 3.09 Å, none at 4.51 Å, none at 4.56 Å, all at 5.58 Å and all at 5.60 Å", "energy_meV_per_magnetic_atom": 12.1}]}, "ground_state": {"method": "r²SCAN", "program": "dft", "energy_above_hull_meV_per_atom": 45}, "notes_on_the_results": {"notes": ["By their coarse meshes of k-points, the list's energies can be several meV off.", "Spins are opposed in half of the Ru–Ru pairs at 3.09 Å. The spins form (001) layers 2.5 Å apart, two up and two down.", "This is the lowest state found from 13 collinear starts. The list's distances and energies, per Ru, are from rougher runs with fewer k-points, on the structure relaxed from parallel spins. With the two compared states relaxed and with the full k-points, this state lies 47 meV per Ru below parallel spins. The list leaves out further states, from +5.4 up.", "In its magnetic order, a distortion strains the crystal by up to 0.2% and shifts atoms by up to 0.01 Å, which is averaged out in the structure that is given.", "Without a U, the gap in r²SCAN of a compound with moments on an open d shell can be several times too narrow.", "The ground state leaves out spin–orbit coupling, which is strong on Ru, and can change or remove the moments, and with them the order and any gap."]}}